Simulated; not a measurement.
{"compound": "Al(iPr-guan)2(NMe2)", "formula": "C20H46AlN7", "g_per_mol": 411.6, "ligands_with_charges_guessed_from_their_bond_lengths": {"iPr-guan": "CC(C)N=C(N(C)C)[N-]C(C)C, bound by 2 N", "NMe2": "C[N-]C, bound by 1 N"}, "crystal": "The start is a measured structure (at 206 K, Kenney et al., 2005, doi:10.1021/ic048433g; COD 4300829). As it's used here, it's in C2/c and is made of molecules, with 2 C20H46AlN7 in a primitive cell.", "method": "Plane-wave PAW DFT in VASP 6.6.1, at 520 eV, without spin–orbit coupling. rev-vdW-DF2 relaxed the crystal, with its cell and in its starting symmetry unless a mode at Γ proved clearly unstable, and the free molecule. r²SCAN-D4, r²SCAN+rVV10 and, in all but the dearest crystals, PBE0-D4 are single points on those structures. The compound is taken to stay this crystal and to evaporate whole: melting, other crystal forms, the loss of a ligand and decomposition weren't calculated, so a value doesn't show that it can be sublimed. Each molecule is in a cube that keeps it over 9 Å from its images, with a dipole correction. The crystal's k-mesh is 2×2×1 for its energies, in a primitive cell of 8.5×9.2×17.8 Å, and repeats over at least 10.5 Å for its relaxation. PBE0's exact exchange is cut off at 7 Å in both phases. No larger or smaller molecule was tried in the vapour. Its vibrations weren't calculated, so it has no vapour pressure, and the crystal's stability is untested.", "known_errors": ["In a check against measurements, rev-vdW-DF2 met our marks for enthalpies and temperatures, but missed our mark for changes between like compounds. They're mostly halides, carbonyls, cyclopentadienyls and β-diketonates, with no amide or alkoxide. Some vibrations, single points and gases' shapes were redone after its first scores.", "On 69 measured crystals the enthalpy's mean error was 13% in rev-vdW-DF2, 13% in r²SCAN-D4, 19% in r²SCAN+rVV10 and 11% in PBE0-D4, with biases of +8%, +3%, +17% and +3%. Part of that is the measurements', as two of one compound differ by 13% on average, in the 39 that have several. In rev-vdW-DF2 the change between 92 like pairs was off by 14 kJ/mol (81% of its mean size), with the right sign in 40 of the 53 changes of 10 kJ/mol or more.", "On 29, the kelvins at which a measured pressure is reached were off by 8%, 12%, 8% and 12%, in that order of methods, and the pressures by a mean 1.0, 1.6, 1.0 and 1.7 powers of ten. For the 16 metal-organics, hypothetical packings included, log10 of the calculated pressure over the measured one averaged +1.2, +1.9, +0.1 and +2.4, and 9 M(acac)3's entropies of sublimation were 12 to 20% too high, which r²SCAN+rVV10's high enthalpies offset.", "Hypothetical packings were off by 24% in 25 enthalpies and 15% in 6 temperatures, in rev-vdW-DF2. The worst temperature, ZrBr4's, was off by -44%.", "A second DFT program, our DFT code, repeated 44 early crystals' static energies on the same structures. It differed by a mean 1.5% in r²SCAN+rVV10, but was always lower in rev-vdW-DF2: by 4 to 7% for compounds with carbon, and by up to 18% for halides.", "In small crystals, 680 eV (six tested) or finer grids (five) moved the static energies by 0.6% at most. Another 3 Å on the least vacuum and the mesh's least repeat (eleven) moved them by up to 0.3%, or 2% in SbI3. A larger cell for the vibrations moved six crystals' entropies by up to 1.6%, and their lowest optical modes by up to 7%, but in 39 whose first cell had forces of over 0.04 eV/Å it moved the entropy by up to 6%, and in 17 of those a low mode by 10 to 58%. ", "For a random 30 early molecules of over 35 atoms, a longer search of the gas's shapes, from another seed, gained at most 0.6 kJ/mol (0.3% of the static energy). "], "spin": {"net_unpaired_electrons": "0", "about": "No other spin of the crystal's own molecule was calculated."}, "sublimation": [{"change": "Al(iPr-guan)2(NMe2), crystal → Al(iPr-guan)2(NMe2), gas", "static_energy_kJ_per_mol": {"rev-vdW-DF2": 136.1, "r²SCAN-D4": 121.0, "r²SCAN+rVV10": 142.8, "PBE0-D4": 109.9, "range": "32.9 kJ/mol, 26% of their mean size"}, "enthalpy_at_298_K_kJ_per_mol_guessed_as_2RT_less": {"rev-vdW-DF2": 131.1, "r²SCAN-D4": 116.0, "r²SCAN+rVV10": 137.8, "PBE0-D4": 105.0, "range": "32.8 kJ/mol, 27% of their mean size"}}], "parts_of_the_first_static_energy_kJ_per_mol": {"parting_the_rigid_molecules_in_rev-vdW-DF2": 144.5, "their_relaxing_in_the_gas_in_rev-vdW-DF2": -8.5, "the_D4_term_of_r²SCAN-D4": 84.4, "the_D4_term_of_PBE0-D4": 127.3}, "in_rev-vdW-DF2": {"mean_bonds_Å": {"measured": {"Al–N": 1.956}, "relaxed_crystal": {"Al–N": 1.967}, "gas": {"Al–N": 1.971}}, "crystal": {"density_g_per_cm3": 1.105, "short_contacts_between_molecules_Å": {"C···H": 2.85, "H···H": 2.29, "C···C": 3.61}, "space_group": "C2/c", "hall_symbol": "-C 2yc", "cell_Å_and_degrees": [16.294, 8.536, 17.791, 90.0, 91.573, 90.0], "fractional_sites": "Al 0.5000 0.7040 0.2500; N 0.6673 0.4990 0.3666; N 0.5000 0.9191 0.2500; N 0.5440 0.6557 0.3546; N 0.6062 0.5915 0.2497; C 0.6475 0.4158 0.4348; C 0.7542 0.5146 0.3515; C 0.9311 0.5119 0.2245; C 0.6186 0.8098 0.4555; C 0.9658 0.3229 0.4368; C 0.7140 0.5497 0.1560; C 0.5869 0.3844 0.1526; C 0.5414 0.7176 0.4311; C 0.6477 0.4746 0.2037; C 0.6081 0.5811 0.3260; H 0.6648 0.4813 0.4867; H 0.5815 0.3900 0.4349; H 0.6807 0.3029 0.4362; H 0.7630 0.6050 0.3086; H 0.7821 0.4042 0.3322; H 0.7877 0.5517 0.4035; H 0.8790 0.4358 0.2079; H 0.9446 0.5882 0.1751; H 0.9091 0.5926 0.2689; H 0.6749 0.7390 0.4523; H 0.6253 0.9139 0.4197; H 0.6129 0.8499 0.5141; H 0.9095 0.2581 0.4212; H 0.9703 0.4230 0.3980; H 0.9601 0.3670 0.4946; H 0.7607 0.6116 0.1906; H 0.6860 0.6353 0.1167; H 0.7454 0.4601 0.1226; H 0.5360 0.3363 0.1849; H 0.6185 0.2861 0.1255; H 0.5607 0.4612 0.1085; H 0.5342 0.6201 0.4719; H 0.6774 0.3879 0.2419"}, "gas": {"Al(iPr-guan)2(NMe2)": {"search": "The learned potential OrbMol-v2 relaxed 40 shaken starts, with any groups turned, and no other isomer tried. DFT relaxed the shape that it has in the crystal's start, and the potential's lowest. The second ended lower, by 1.4 kJ/mol.", "ligand_atoms_at_bonding_distance": "Al has 5 N", "dipole_D": 4.12, "structure_Å": "Al 0.530 0.145 -0.122; N 0.365 -2.941 2.109; N -2.373 2.035 -1.699; N 2.219 0.761 -0.501; N 0.805 -0.586 1.774; N 0.143 -1.777 0.017; N -0.481 0.544 -1.836; N -0.901 1.475 0.135; C 0.031 -2.886 3.517; C 0.881 -4.209 1.626; C -3.136 1.421 -2.769; C -2.635 3.445 -1.470; C 3.377 -0.082 -0.637; C 2.510 2.137 -0.813; C 2.979 -1.234 2.840; C 2.093 1.113 2.948; C -0.710 -2.896 -2.013; C -2.299 -2.146 -0.204; C 0.024 2.148 -3.704; C 1.111 -0.095 -3.575; C -1.211 3.224 1.845; C -2.108 0.904 2.233; C 1.714 -0.367 2.906; C -0.893 -2.676 -0.514; C -0.169 0.688 -3.263; C -1.800 1.975 1.179; C 0.446 -1.795 1.340; C -1.273 1.386 -1.164; H 0.920 -2.934 4.177; H -0.523 -1.963 3.729; H -0.620 -3.743 3.764; H 1.262 -4.088 0.604; H 0.109 -5.000 1.634; H 1.718 -4.546 2.268; H -2.971 0.337 -2.764; H -2.876 1.819 -3.770; H -4.210 1.612 -2.598; H -1.895 3.857 -0.777; H -3.647 3.613 -1.059; H -2.558 4.004 -2.423; H 3.130 -1.132 -0.407; H 4.214 0.223 0.036; H 3.800 -0.065 -1.672; H 1.608 2.763 -0.706; H 2.895 2.275 -1.853; H 3.291 2.567 -0.142; H 2.744 -2.308 2.799; H 3.569 -0.979 1.948; H 3.606 -1.059 3.729; H 1.201 1.740 3.092; H 2.569 1.405 2.000; H 2.787 1.309 3.780; H -0.885 -1.959 -2.561; H -1.423 -3.651 -2.379; H 0.311 -3.244 -2.237; H -2.450 -2.058 0.884; H -3.072 -2.825 -0.602; H -2.440 -1.152 -0.657; H 0.311 2.184 -4.767; H 0.831 2.612 -3.116; H -0.883 2.755 -3.582; H 1.042 -1.136 -3.231; H 1.970 0.369 -3.069; H 1.296 -0.098 -4.660; H -1.003 4.017 1.111; H -0.259 2.978 2.337; H -1.899 3.626 2.606; H -2.589 0.030 1.771; H -2.789 1.310 2.998; H -1.182 0.565 2.721; H 1.195 -0.600 3.858; H -0.806 -3.661 -0.024; H -0.985 0.250 -3.877; H -2.762 2.247 0.709"}}}, "run_times": ["r²SCAN single point on a molecule, to choose its spin, in VASP (74 atoms): 39 s on 32 vCPUs (AMD EPYC).", "rev-vdW-DF2 relaxation of a crystal and its cell in VASP (148 atoms): 2,109 s on 16 vCPUs (AMD EPYC).", "single points on a crystal, up to r²SCAN+rVV10, in VASP (148 atoms): 1,207 s on 16 vCPUs (AMD EPYC).", "single points on a crystal, up to PBE0, in VASP (148 atoms): 11,549 s on 16 vCPUs (Intel Xeon).", "rev-vdW-DF2 single point on a molecule in its crystal's shape, in VASP (74 atoms): 139 s on 32 vCPUs (Intel Xeon).", "a search of a molecule's shapes, with the learned potential OrbMol-v2 (74 atoms): 363 s on 8 vCPUs (AMD EPYC).", "rev-vdW-DF2 relaxation of a molecule in VASP, 2 runs (74 atoms): 417 to 543 s each on 32 vCPUs (AMD EPYC).", "single points on a molecule, up to r²SCAN+rVV10, in VASP (74 atoms): 318 s on 32 vCPUs (Intel Xeon).", "single points on a molecule, up to PBE0, in VASP (74 atoms): 319 s on 32 vCPUs (AMD EPYC)."]}